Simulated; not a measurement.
{"material": "R-3c Al₂O₃(0001) on Im-3m Fe(111)", "what": "A dielectric film's permittivity, and the inverse capacitance of its ideal interface, calculated in r²SCAN+rVV10", "check_against_measurements": "The interface capacitance from this method failed its check against measurements, so it is only an ideal, abrupt interface's and shouldn't be taken for a real device's. On six measured capacitors it did worse than guessing, being about 60 m²/F too low for two of amorphous Al₂O₃, for which sapphire stood in, and from 7 too low to 9 too high for the others. The permittivities were far better than guessing, but also missed the bars that were set beforehand: the static one through a few crystals with soft modes, and the electronic one narrowly.", "cell": {"method": "Both lattices are from r²SCAN+rVV10 in VASP, and the electrode is strained to fit the film. This is the pair's smallest fit, whose faces needn't be those that would grow. The learned potential PET-MAD, with D3's dispersion, relaxed 32 placings and chose the endings and how the two lie. The potential has no spin, so it held the electrode rigid, with stand-ins for any Fe or Co. r²SCAN+rVV10 in our DFT code then relaxed the stack to 0.01 eV/Å, within any symmetry that it nearly had, and with the electrode's last 3 Å held where that potential left it. In DFT the electrode started as a ferromagnet. It wasn't searched for unstable modes, and nothing tests whether the two would react.", "film": {"bulk_lattice_lengths_A": [4.749, 4.749, 12.952], "atoms": 150, "thickness_between_outer_atoms_A": 20.5, "plane_at_the_interface_before_relaxing": "3 Al"}, "electrode": {"bulk_lattice_lengths_A": [2.855, 2.855, 2.855], "atoms": 48, "thickness_between_outer_atoms_A": 8.9, "plane_at_the_interface_before_relaxing": "4 Fe", "strain_in_the_plane": "+1.9% and +1.9%"}, "shortest_distance_across": "2.13 Å, from the electrode's Fe to the film's O"}, "definitions": "The permittivity is along the film's normal. For a film of thickness t, 1/C per area is t/(ε ε₀) plus this one interface's inverse capacitance, and a capacitor's other interface adds its own. t counts from where the film would begin if all its atoms had the density of its middle, and each Å by which that plane is moved into the film adds 11.29/ε m²/F. A negative value only means that the film acts thinner than t. The added oxide thickness is the same quantity in Å of SiO₂. The electrode's imperfect screening is included. A small part of that, the Fermi level's rise within its bands, was worked out from its levels outside the program. Here t counts from 0.92 Å above the electrode's highest atom. Our DFT code's own output counts t from the input's dielectric_boundary, midway between the two sides, and lacks that small part, so it prints another value.", "with_relaxed_ions": {"method": "r²SCAN+rVV10, on 4×4 k-points with 0.15 eV of Gaussian smearing. A charged sheet over the film draws in 3×10¹² electrons per cm², and the values come from a straight line through the potential's change in the film. The ions relax in its field, at 0 K, with the film free along its normal and in shear but clamped in its plane. Constant forces cancel those that the first relaxation left.", "program": "Our DFT code (PAW, 500 eV)", "known_error": "The permittivity was a median of 4% from measurements at room temperature, on 39 crystals, but four of the five measured above 30 came out 18 to 110% too high. The inverse capacitance failed its check, and in trials on about 40 stacks a thicker film, a tighter relaxation or an electrode's finer k-mesh moved it by up to 0.8 m²/F, but for one that then fell into another structure.", "warnings": ["Some of these results are doubtful; see the notes after them."], "moment_of_the_cell_bohr_magnetons": 132.5, "errors_from_the_lines_bend_and_any_leak_alone": {"permittivity": 0.2, "inverse_capacitance_m2_per_F": 0.2}, "static_permittivity": 11.3, "inverse_interface_capacitance_m2_per_F": 0.3, "added_oxide_thickness_A": 0.1, "notes_on_the_results": {"warnings": ["The gate stack's results may be inaccurate because the permittivity varies by 1.8% near the middle of the film. Use a thicker film of one material."]}}, "with_frozen_ions": {"method": "r²SCAN+rVV10, on 4×4 k-points with 0.15 eV of Gaussian smearing. A charged sheet over the film draws in 3×10¹² electrons per cm², and the values come from a straight line through the potential's change in the film. The ions are frozen.", "program": "Our DFT code (PAW, 500 eV)", "known_error": "The permittivity was 5% too high on average, against 36 measured crystals. This inverse capacitance wasn't compared with measurements. A k-mesh twice as fine moved it by up to 0.3 m²/F on ten electrodes. VASP repeated it within 0.5 on five of the six stacks that had a value in both codes.", "moment_of_the_cell_bohr_magnetons": 132.5, "errors_from_the_lines_bend_and_any_leak_alone": {"permittivity": 0.005, "inverse_capacitance_m2_per_F": 0.06}, "electronic_permittivity": 3.09, "inverse_interface_capacitance_m2_per_F": 0.6, "added_oxide_thickness_A": 0.2}, "bulk_crystal": {"method": "The dielectric response of the film's bulk crystal in r²SCAN+rVV10, along the film's normal, at 0 K and in a fixed cell", "program": "our DFT code", "known_error": "Against measurements, the electronic value was 5% too high on average (41 crystals). The static one was a median of 5% off (43), but up to 60% too high where a mode is soft, and over three times too high in rutile.", "pressure_at_this_lattice_GPa": 0.8, "static_permittivity": 11.2, "electronic_permittivity": 3.08}, "structure": {"about": "As relaxed above. The first 150 atoms are the film's.", "cell_in_the_plane_A": [[0.0, 8.226], [-7.124, -4.113]], "symbols": "Al O O O Al Al O O O Al Al O O O Al Al O O O Al Al O O O Al Al O O O Al Al O O O Al Al O O O Al Al O O O Al Al O O O Al Al O O O Al Al O O O Al Al O O O Al Al O O O Al Al O O O Al Al O O O Al Al O O O Al Al O O O Al Al O O O Al Al O O O Al Al O O O Al Al O O O Al Al O O O Al Al O O O Al Al O O O Al Al O O O Al Al O O O Al Al O O O Al Al O O O Al Al O O O Al Fe Fe Fe Fe Fe Fe Fe Fe Fe Fe Fe Fe Fe Fe Fe Fe Fe Fe Fe Fe Fe Fe Fe Fe Fe Fe Fe Fe Fe Fe Fe Fe Fe Fe Fe Fe Fe Fe Fe Fe Fe Fe Fe Fe Fe Fe Fe Fe", "positions_A": "-7.12 -4.11 36.53; -1.57 2.64 36.38; -3.87 1.44 36.38; -1.68 0.04 36.38; -4.75 2.74 35.50; -2.37 1.37 35.24; -5.49 1.46 34.23; -3.27 2.74 34.23; -5.49 4.02 34.23; -2.37 4.11 33.35; -4.75 2.74 32.90; -4.03 1.26 32.05; -3.83 4.11 32.05; -1.64 2.85 32.05; -2.37 1.37 31.22; -7.12 4.11 30.72; -3.10 0.11 29.89; -0.92 1.37 29.89; -3.10 2.63 29.89; -4.75 2.74 29.05; -2.37 1.37 28.57; -4.02 4.00 27.73; -6.20 2.74 27.73; -4.02 1.48 27.73; -2.37 4.11 26.89; -4.75 2.74 26.41; -3.10 2.85 25.57; -5.67 4.11 25.57; -0.73 1.26 25.57; -2.37 1.37 24.72; -4.74 0.00 24.24; -1.65 2.63 23.42; -3.83 1.38 23.39; -1.65 0.11 23.41; -4.75 2.74 22.53; -2.38 1.37 22.07; -5.48 1.47 21.21; -3.28 2.74 21.21; -5.48 4.01 21.21; -2.39 4.15 20.38; -4.75 2.74 19.85; -4.01 1.23 19.08; -3.80 4.14 19.08; -1.52 2.81 19.02; -2.39 1.33 18.01; -4.73 0.00 17.74; -3.17 0.06 16.83; -0.84 1.36 16.92; -3.13 2.68 17.03; -4.75 2.74 16.33; -2.37 4.11 36.53; -3.94 -1.47 36.38; -6.25 -2.68 36.38; -4.05 4.15 36.38; 0.00 2.74 35.50; -4.75 5.48 35.24; -0.74 1.46 34.23; -5.65 -1.37 34.23; -0.74 4.02 34.23; -4.75 0.00 33.35; 0.00 2.74 32.90; -6.40 -2.85 32.05; -6.21 -0.01 32.05; -4.02 -1.26 32.05; -4.75 5.48 31.22; -2.37 4.11 30.72; -5.48 4.22 29.89; -3.29 5.48 29.89; -5.48 -1.48 29.89; 0.00 2.74 29.05; -4.75 5.48 28.57; -6.40 -0.11 27.73; -1.46 2.74 27.73; -6.40 -2.63 27.73; -4.75 0.00 26.89; -7.12 -1.37 26.41; -5.48 -1.26 25.57; -0.92 4.11 25.57; -3.10 5.37 25.56; -4.75 5.48 24.72; -7.13 4.10 24.24; -4.02 -1.48 23.41; -6.20 -2.75 23.42; -4.02 4.22 23.39; 0.00 2.74 22.65; -4.74 5.48 22.07; -0.71 1.46 21.27; -5.66 -1.35 21.27; -0.75 4.00 21.27; -4.72 -0.01 20.38; 0.00 2.74 20.12; -6.42 -2.72 19.02; -6.31 -0.08 19.02; -4.02 -1.28 19.05; -4.71 5.49 18.01; -0.01 -0.02 17.74; -5.51 4.17 17.03; -3.22 5.45 16.83; -5.51 -1.41 16.92; -7.12 -1.37 17.65; -4.75 0.00 36.53; -6.32 2.64 36.38; -1.50 5.55 36.38; -6.43 0.04 36.38; -2.37 6.86 35.50; -7.12 1.37 35.24; -3.11 5.57 34.23; -0.90 6.86 34.23; -3.12 -0.09 34.23; -7.12 4.11 33.35; -2.37 -1.37 32.90; -1.65 5.38 32.05; -1.46 -0.01 32.05; -6.39 2.85 32.05; 0.00 5.48 31.22; -4.75 0.00 30.72; -0.73 4.22 29.89; -5.67 1.37 29.89; -0.73 6.74 29.89; -2.37 6.86 29.05; -7.12 1.37 28.57; -1.65 -0.11 27.73; -3.83 -1.37 27.73; -1.65 5.59 27.73; 0.00 8.23 26.89; -2.37 6.86 26.40; -0.73 6.96 25.56; -3.29 0.00 25.56; -5.47 1.26 25.57; 0.00 5.48 24.72; -2.38 4.12 24.24; -6.39 2.63 23.39; -1.45 5.49 23.41; -6.39 0.12 23.42; -2.37 6.86 22.55; -7.12 1.38 22.07; -3.10 5.60 21.24; -0.93 6.85 21.24; -3.09 -0.12 21.24; -0.02 8.20 20.38; -2.37 -1.37 19.87; -1.63 5.38 19.05; -1.47 0.01 19.05; -6.43 2.86 19.08; -0.02 5.52 18.01; -2.39 4.13 17.74; -0.77 4.16 16.92; -5.61 1.37 17.03; -0.74 6.82 16.83; -2.37 -1.37 16.03; -2.37 2.74 6.00; -4.75 2.74 6.81; -3.56 0.69 7.61; -2.37 2.74 8.42; -4.75 2.74 9.22; -3.56 0.68 10.07; -2.36 2.74 10.88; -4.75 2.74 11.61; -3.56 0.69 12.49; -2.36 2.73 13.40; -4.75 2.74 13.92; -3.53 0.79 14.85; -5.94 -3.43 6.00; -1.19 0.69 6.81; -7.12 2.74 7.61; -5.94 -3.43 8.42; -1.19 0.69 9.26; -7.13 2.74 10.07; -5.94 -3.42 10.88; -1.18 0.69 11.70; -7.13 2.74 12.49; -5.93 -3.41 13.40; -1.15 0.66 14.14; -7.05 2.67 14.85; -2.37 -1.37 6.00; -4.75 -1.37 6.81; -3.56 4.80 7.61; -2.37 -1.37 8.42; -4.75 -1.37 9.26; -3.56 4.80 10.07; -2.37 -1.37 10.90; -4.76 -1.36 11.70; -3.57 4.80 12.49; -2.37 -1.37 13.47; -4.74 -1.33 14.14; -3.67 4.77 14.85; -5.94 0.69 6.00; -1.19 4.80 6.81; -7.12 -1.37 7.61; -5.94 0.69 8.42; -1.19 4.80 9.26; -7.12 -1.37 10.09; -5.94 0.68 10.88; -1.19 4.79 11.70; -7.12 -1.37 12.56; -5.95 0.68 13.40; -1.22 4.78 14.14; -7.12 -1.37 14.92"}, "run_times": ["structure search with the learned potential PET-MAD and D3 (198 atoms): 399 s on 16 vCPUs (Intel Xeon).", "r²SCAN+rVV10 relaxation of the stack in our DFT code (198 atoms): 562 s on 32 vCPUs (AMD EPYC).", "r²SCAN+rVV10 gating of the stack with frozen ions in our DFT code (198 atoms): 845 s on 32 vCPUs (AMD EPYC).", "r²SCAN+rVV10 gating of the stack with relaxed ions in our DFT code (198 atoms): 2,317 s on 60 vCPUs (Intel Xeon).", "r²SCAN+rVV10 dielectric response of the bulk crystal in our DFT code (10 atoms): 32 s on 16 vCPUs (AMD EPYC)."]}